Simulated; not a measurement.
{"formula": "LiCaOCl", "space_group": "P6_3mc", "property": "effective masses", "method": {"name": "r²SCAN without spin–orbit coupling or phonons, as the bare bands' conductivity masses, averaged over each edge's carriers at 300 K", "program": "The DFT code and BoltzTraP2 26.3.1", "known_error": "We have no test on bands as narrow as its holes', whose masses depend strongly on the functional, and whose real carriers often hop as small polarons, while in our tests the electrons' masses of 12 semiconductors were 8% off HSE06's."}, "notes": ["A carrier's mass is the harmonic mean over directions.", "The distance to the next band is the least at one k-point, among the states within 0.1 eV of the edge.", "The remaining notes are on the crystal's structure and ground state.", "The gap in r²SCAN is typically 20 to 30% too narrow, by our tests."], "structure": {"cell": {"a": 3.693, "c": 11.598}, "sites": [["Li", "2a", 0, 0, 0], ["Ca", "2b", "1/3", "2/3", 0.2119], ["O", "2a", 0, 0, 0.1544], ["Cl", "2b", "1/3", "2/3", 0.8998]], "relaxed_in": "r²SCAN", "starting_structure": "a calculated one from the Open Quantum Materials Database"}, "values": {"electron_mass_mₑ": 0.48, "electron_masses_by_direction_mₑ": {"in the ab plane": 0.5, "along c": 0.44}, "electron_density_of_states_mass_mₑ": 0.47, "effective_density_of_conduction_states_at_300_K_per_cm3": 8e+18, "conduction_bottom_at": "Γ", "distance_to_the_next_conduction_band_eV": 0.98, "hole_mass_mₑ": 8.3, "hole_masses_by_direction_mₑ": {"in the ab plane": 5.9, "along c": 46}, "hole_density_of_states_mass_mₑ": 21, "effective_density_of_valence_states_at_300_K_per_cm3": 2.5e+21, "valence_top_at": "M", "distance_to_the_next_valence_band_eV": 0.0}, "ground_state": {"method": "r²SCAN", "program": "dft", "energy_above_hull_meV_per_atom": 65, "magnetic_order": "none"}, "run_times": {"this_property": ["r²SCAN single point with band energies, 3 runs (8 atoms, 72 k-points): from 11 s (bands at 30 k-points) to 22 s (bands at 187 k-points) on 4 vCPUs (Intel Xeon), summing to 48 s.", "r²SCAN single point with band energies, 2 runs (8 atoms, 72 k-points, bands at 320 k-points): 9 to 19 s each on 16 vCPUs (Intel Xeon).", "BoltzTraP2, band interpolation and Boltzmann transport (8 atoms, 7 bands, 225 irreducible k-points): 9 s on 4 vCPUs (AMD EPYC).", "Together these used 11 vCPU-minutes."]}}